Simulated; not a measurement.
{"formula": "Mg3In2F8", "space_group": "C2/m", "property": "lattice thermal conductivity", "of": {"temperature_K": 600}, "method": {"name": "the phonons' Boltzmann equation by relaxation times, with three-phonon and isotope scattering, and wave-like tunnelling between branches, on forces from r²SCAN+rVV10", "program": "The DFT code and phono3py 4.13, with our own scripts for the force constants", "known_error": "In our tests near 300 K, some in PBEsol, crystals that were too anharmonic for this method or had imaginary modes came out at 0.3 to 4 times the measured value."}, "notes": ["The crystal is taken as perfectly ordered, and any mixing of its elements on one kind of site, as in a solid solution, would usually lower the conductivity, and greatly if their masses differ widely.", "An element's sites are numbered in the order in which the structure lists them.", "Wavevectors q are in the reciprocal axes of the conventional cell.", "The remaining notes are on the crystal's structure and ground state.", "The gap of a halide in r²SCAN+rVV10 is typically 25 to 35% too narrow, by our tests."], "caution": "Some of these results are doubtful; see the notes after them.", "values": {"conductivity_W_per_m_K": null}, "structure": {"cell": {"a": 14.447, "b": 5.971, "c": 5.167, "beta": 109.3}, "sites": [["Mg", "2a", 0, 0, 0], ["Mg", "4h", 0, 0.2558, 0.5], ["In", "4i", 0.3115, 0, 0.8328], ["F", "4i", 0.071, 0, 0.3971], ["F", "4i", 0.4184, 0, 0.5617], ["F", "8j", 0.076, 0.2389, 0.8963]], "relaxed_in": "r²SCAN+rVV10", "starting_structure": "a calculated one from the Alexandria database"}, "ground_state": {"method": "r²SCAN+rVV10", "program": "dft", "energy_above_hull_meV_per_atom": 83, "magnetic_order": "none"}, "notes_on_the_results": {"notes": ["The conductivity isn't settled, since the fitted force constants give imaginary phonons, among them a long sound wave of 0.8i cm⁻¹ at q = (0, 1/9, 0) (in the Brillouin zone of C2/m), moving the atoms mostly along a, with 51% of its kinetic energy on In, 33% on F (17% on F3) and 16% on Mg (10% on Mg2), which may be the fit's error or a real instability.", "With the imaginary modes simply left out, phono3py gives 1.7 W/(m K) at 600 K, as a mean over directions, with principal values from 0.61 to 2.4. That is by relaxation times and tunnelling, and without four-phonon scattering. It may be far off, and counts as no value. In our test in DFT, five real crystals with modes of up to 110i cm⁻¹ came out at 0.3 to 1.9 times their measured conductivities.", "In its harmonic spectrum, by frozen waves, a mode at Γ or on the zone's boundary is too soft, beside the calculation's noise, to be sure of its frequency or that it's real."]}, "run_times": {"this_property": ["Drawing of randomly displaced supercells: 2 s on 4 vCPUs (AMD EPYC).", "r²SCAN+rVV10 single point, 96 runs: from 5 s (65 atoms, 4 k-points) to 14 s (65 atoms, 2×2×2 k-mesh) on 16 vCPUs (AMD EPYC), summing to 15 min.", "r²SCAN+rVV10 single point, 16 runs: from 9 s (39 atoms, 4 k-points) to 14 s (39 atoms, 6 k-points) on 4 vCPUs (AMD EPYC), summing to 3.0 min.", "r²SCAN DFPT permittivity and Born charges with their ground state (13 atoms, 48 k-points, further k-points of its own for the field's response): 18 s on 16 vCPUs (AMD EPYC).", "phono3py, harmonic phonons, after a fit of force constants to given forces (13 atoms, 594 q-points): 90 s on 16 vCPUs (AMD EPYC).", "phono3py, phonon Boltzmann transport by relaxation times with three-phonon scattering, after a fit of force constants to given forces (13 atoms, 594 q-points): 3.4 min on 16 vCPUs (AMD EPYC).", "Together these used 5.5 vCPU-hours."]}}